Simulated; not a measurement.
{"formula": "TaRuSb", "space_group": "F-43m", "property": "quasiparticle band gap", "method": {"name": "G₀W₀ from r²SCAN, without phonons or spin–orbit coupling, but for the values that name the coupling", "program": "dft", "known_error": "In our tests on nine compounds of Fe, Co, Ni, Ru or Pt without moments, whose gaps are under 3 eV, G₀W₀ from r²SCAN missed the measured gap by 0.25 eV on average, and was usually too wide."}, "notes": ["For the gap with spin–orbit coupling, each band edge is moved as the coupling moves it in r²SCAN.", "The DFT code gives the quasiparticle levels, and our own scripts extrapolate them in plane waves and k-points and interpolate them onto a denser mesh of k-points.", "Coordinates of k are in the reciprocal axes of the conventional cell."], "structure": {"cell": {"a": 6.153}, "sites": [["Ta", "4a", 0, 0, 0], ["Ru", "4c", 0.25, 0.25, 0.25], ["Sb", "4b", 0.5, 0.5, 0.5]], "relaxed_in": "r²SCAN", "starting_structure": "a calculated one from the Materials Project"}, "values": {"band_gap_eV": 0.95, "gap_type": "indirect", "valence_top_at": "L", "conduction_bottom_at": "X", "least_direct_gap_eV": 2.14, "least_direct_gap_at": "near k = (1, 0.06, 0)", "numerical_error_eV": 0.09, "quasiparticle_weight_at_valence_top": 0.76, "quasiparticle_weight_at_conduction_bottom": 0.77, "gap_between_the_same_states_in_r²SCAN_eV": 0.86, "gap_between_the_same_states_with_bare_exchange_eV": 6.5, "band_gap_with_spin_orbit_eV": 0.91, "least_direct_gap_with_spin_orbit_eV": 2.0}, "ground_state": {"method": "r²SCAN", "program": "dft", "energy_above_hull_meV_per_atom": 0, "band_gap_eV": 0.86, "band_gap_with_spin_orbit_eV": 0.83, "magnetic_order": "none"}, "notes_on_the_results": {"notes": ["On 343 k-points, with the screening and the empty bands cut off at 100 eV, G₀W₀'s gap is an unconverged 0.82 eV. Extrapolating the mesh, from 128 and 343 points, changes that by 0.00 eV. Extrapolating the basis, by runs with harder PAW files and cutoffs of up to 600 eV on a coarser mesh, changes it by +0.13 eV. The numerical error is about ±0.09 eV, mostly from carrying the basis's effect from the coarser mesh to the edge states."]}, "run_times": {"this_property": ["G₀W₀@r²SCAN quasiparticle energies with their ground state, 6 runs (3 atoms): from 6 s (2×2×2 k-mesh, 154 bands, 100 eV screening cutoff) to 62 s (2×2×2 k-mesh, 1,976 bands, 600 eV screening cutoff) on 4 vCPUs (AMD EPYC), summing to 2.3 min.", "r²SCAN single point with band energies, 2 runs (3 atoms, 6×6×6 k-mesh): 5 s (bands at 19 k-points) and 5 s (bands at 2 k-points) on 4 vCPUs (AMD EPYC).", "r²SCAN+SOC single point with band energies (3 atoms, 6×6×6 k-mesh, with a search for the band edges over many further k-points): 10 s on 4 vCPUs (AMD EPYC).", "Together these used 11 vCPU-minutes."]}}